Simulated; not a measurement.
{"formula": "Th6IrCl15", "space_group": "Im-3m", "property": "refractive index and optical absorption", "method": {"name": "r²SCAN+rVV10 by independent particles, moved to HSE06's gap, without excitons, local fields, phonons or spin–orbit coupling", "program": "dft", "known_error": "In our tests on 54 crystals with direct gaps over 1.2 eV, it missed the refractive index measured below the gap by 3% on average, while Abbe numbers were about a quarter too high, and absorption near the edge was often only half the measured."}, "notes": ["If p, d or f levels of Ir form a band edge, spin–orbit coupling mixes them, which can brighten a weak or forbidden transition, though not one that parity forbids.", "The onsets share the error of HSE06's gap. We have no test on such crystals, and in our tests on nine compounds of Pd, Pt or Ir without moments, none an oxide, fluoride or chloride, HSE06 missed the measured gap by 0.3 eV on average, either way."], "caution": "Some of these results are doubtful; see the notes after them.", "structure": {"cell": {"a": 11.226}, "sites": [["Th", "12e", 0.2494, 0, 0], ["Ir", "2a", 0, 0, 0], ["Cl", "6b", 0, 0.5, 0.5], ["Cl", "24h", 0, 0.2496, 0.2496]], "relaxed_in": "r²SCAN+rVV10", "starting_structure": "a guess, made by putting other elements into another crystal's structure, and relaxing or resizing it with learned potentials"}, "values": {"refractive_index_at_long_wavelengths": 2.17, "electronic_permittivity": 4.72, "refractive_index_at_589_nm": 2.71, "abbe_number": null, "onset_of_direct_absorption_at_1_per_μm_eV": 1.95, "onset_above_band_gap_eV": 0.21, "onset_of_direct_absorption_at_10_per_μm_eV": 2.08, "direct_absorption_at_589_nm_per_μm": 12, "efficiency_of_an_ideal_solar_cell_0.5_μm_thick_by_direct_absorption_percent": 22.4}, "ground_state": {"method": "r²SCAN+rVV10", "program": "dft", "energy_above_hull_meV_per_atom": 6, "magnetic_order": "none"}, "notes_on_the_results": {"notes": ["Every transition is moved up by 0.73 eV, which makes the least direct gap 1.74 eV, as in HSE06. That is also its band gap.", "The transition across r²SCAN+rVV10's least direct gap, at H, is forbidden or nearly so: its Kane energy 2|p|²/m is under 0.01 eV. The first transition at that point whose mean Kane energy is 1 eV or more lies 0.53 eV higher.", "Up to 9 eV, the mean ε₂, smoothed by 0.1 eV, has 6 peaks, of which the lowest in energy and the most prominent are 5.0 at 2.4 eV, 2.3 at 3.9 eV, 3.6 at 5.7 eV and 5.0 at 7.1 eV.", "Light of 589 nm lies above the direct gap, so the index there is the real part of a complex one, which we haven't tested and which can change fast with the wavelength. The index doesn't rise from 656 nm to 486, where it is 2.57 and 1.75, so it has no Abbe number.", "Sunlight (AM1.5G) offers 21.4 mA/cm² above the band gap of 1.74 eV, of which a film 500 nm thick on a mirror, with no reflection at its front, absorbs 17.0. With only the radiative loss of a perfect absorber with that gap, a film's efficiency would be 22.4%.", "The remaining notes are on the crystal's structure and ground state.", "In our tests on compounds of Rh, Ir, Pd, Pt or Au with oxygen or a halogen, so narrow a gap in r²SCAN+rVV10 was typically 45 to 65% narrower than HSE06's, which may itself be too wide."]}, "run_times": {"this_property": ["HSE06 single point with band energies (22 atoms, 3×3×3 k-mesh, bands at 4 k-points): 58 s on 16 vCPUs (Intel Xeon).", "r²SCAN+rVV10 single point with independent-particle optics (22 atoms, 3×3×3 k-mesh, 296 bands, k·p interpolation between the k-points): 2.8 min on 4 vCPUs (Intel Xeon).", "r²SCAN+rVV10 single point with independent-particle optics (22 atoms, 3×3×3 k-mesh, 1 k-point for the optics, 113 empty bands): 66 s on 4 vCPUs (Intel Xeon).", "Together these used 31 vCPU-minutes."]}}